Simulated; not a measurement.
{"formula": "CaLaFeVO6", "space_group": "P1", "property": "altermagnetism and spin splitting", "method": {"name": "r²SCAN+U (U = 2.5 eV on Fe and 1 eV on V)", "program": "dft", "known_error": "Its classing of a given order agreed with a second analysis for all 137 antiferromagnets in our tests, so it is as sure as the calculated order and structure."}, "notes": ["The remaining notes are on the crystal's structure and ground state.", "In our tests on oxides, the gap in r²SCAN with a U missed measured ones by 0.5 eV on average, and was about as often too wide as too narrow.", "r²SCAN+U can choose the wrong magnetic order, or give one to a crystal that really has none."], "caution": "The crystal's structure or ground state is in some doubt; see the notes after the results.", "values": {"is_altermagnet": false, "largest_spin_moment_within_a_sphere_μB": 3.93}, "structure": {"cell": {"a": 5.442, "b": 5.438, "c": 12.292, "alpha": 102.56, "beta": 102.3, "gamma": 91.4}, "sites": [["Ca", "1a", 0, 0, 0], ["Ca", "1a", 0.3358, 0.3351, 0.6665], ["Ca", "1a", 0.6669, 0.6658, 0.3325], ["La", "1a", 0.1491, 0.1744, 0.3249], ["La", "1a", 0.4836, 0.5078, 0.991], ["La", "1a", 0.8187, 0.8437, 0.6579], ["Fe", "1a", 0.0733, 0.5882, 0.1599], ["Fe", "1a", 0.7407, 0.257, 0.4956], ["Fe", "1a", 0.9073, 0.4227, 0.8279], ["V", "1a", 0.2393, 0.7542, 0.4941], ["V", "1a", 0.4086, 0.9239, 0.8277], ["V", "1a", 0.572, 0.0874, 0.1616], ["O", "1a", 0.0316, 0.552, 0.9944], ["O", "1a", 0.06, 0.4907, 0.5235], ["O", "1a", 0.1198, 0.709, 0.8038], ["O", "1a", 0.1127, 0.632, 0.3301], ["O", "1a", 0.2028, 0.213, 0.8254], ["O", "1a", 0.282, 0.2916, 0.1594], ["O", "1a", 0.3649, 0.8875, 0.6623], ["O", "1a", 0.3918, 0.8215, 0.189], ["O", "1a", 0.4308, 0.0217, 0.4715], ["O", "1a", 0.4427, 0.9658, 0.9946], ["O", "1a", 0.5334, 0.5527, 0.4925], ["O", "1a", 0.6095, 0.6281, 0.8255], ["O", "1a", 0.6971, 0.2205, 0.326], ["O", "1a", 0.702, 0.1314, 0.8563], ["O", "1a", 0.7651, 0.3508, 0.1361], ["O", "1a", 0.7784, 0.2983, 0.6611], ["O", "1a", 0.8651, 0.8828, 0.1594], ["O", "1a", 0.9478, 0.9589, 0.4911]], "relaxed_in": "r²SCAN+U (U = 2.5 eV on Fe and 1 eV on V)", "starting_structure": "a calculated one from the Materials Project"}, "ground_state": {"method": "r²SCAN+U", "program": "dft", "energy_above_hull_meV_per_atom": 26, "magnetic_order": "antiferromagnetic"}, "notes_on_the_results": {"notes": ["In the calculated order, spins are parallel out to 3.81 Å, and opposed in all of the Fe1–Fe3 pairs at 3.88 Å and in all of the Fe2–Fe3 pairs at 3.89 Å. An element's sites are numbered as they come in the structure. The real crystal's pattern can be another.", "It isn't an altermagnet, since a translation takes one spin's atoms to the other's, which makes the two spins' bands the same at every k-point. None of the orders that were searched is one.", "The remaining notes are on the crystal's structure and ground state.", "The lowest calculated mixture of competing phases rests on the fitted energy of Fe, with which that metal's compounds are usually off by 0.1 eV for each of its atoms, and seldom by over 0.3. Alloys and other metal-rich compounds of Fe are left out in r²SCAN+U, and one of them might lower the mixture."]}}